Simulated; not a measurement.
{"formula": "Ag4I3Br", "space_group": "I-42m", "property": "band gap", "method": {"name": "HSE06, without phonons or spin–orbit coupling, but for the values that name the coupling", "program": "dft", "known_error": "In our tests on 80 compounds of Cu or Ag, HSE06 missed the measured gap by 0.35 eV on average, and was usually too narrow."}, "notes": ["The change that spin–orbit coupling makes to the gap is from HSE06 made self-consistent with it."], "values": {"band_gap_eV": 2.44, "gap_type": "direct", "valence_top_at": "Γ", "conduction_bottom_at": "Γ", "least_direct_gap_eV": 2.44, "band_gap_with_spin_orbit_eV": 2.21, "least_direct_gap_with_spin_orbit_eV": 2.21}, "structure": {"cell": {"a": 6.435, "c": 12.868}, "sites": [["Ag", "8i", 0.2425, 0.2425, 0.3783], ["I", "2a", 0, 0, 0], ["I", "4d", 0, 0.5, 0.25], ["Br", "2b", 0, 0, 0.5]], "relaxed_in": "r²SCAN+rVV10", "starting_structure": "a calculated one from the Open Quantum Materials Database"}, "ground_state": {"method": "r²SCAN+rVV10", "program": "dft", "energy_above_hull_meV_per_atom": 37, "band_gap_eV": 1.65, "band_gap_with_spin_orbit_eV": 1.47, "magnetic_order": "none"}, "run_times": {"this_property": ["HSE06 single point, 2 runs (8 atoms): 5 s (16 k-points) and 19 s (32 k-points) on 16 vCPUs.", "HSE06+SOC single point (8 atoms, 16 k-points): 87 s on 16 vCPUs (Intel Xeon).", "Together these used 30 vCPU-minutes."]}}